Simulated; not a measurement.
{"material": "amorphous Si₆₄N₃₆ at 2.362 g/cm³", "nominal_atomic_percent": {"N": 36.0, "Si": 64.0}, "how_its_cells_were_made": "Learned potentials (NEPs) cooled 6 melts of about 100 atoms (starting temperature 3100 to 3500 K) at 5.8 to 23 K/ps, at the stated density. Of several coolings of each, the amorphous one of lowest energy was annealed by the learned potential PET-MAD. The amorphous ones were 6 from NEP89. VASP, in r²SCAN+rVV10 without spin, then relaxed each glass's atoms at 0 K. Springs hindered gas molecules from forming while it was hot. The density is an input. So fast a quench leaves far more dangling bonds than a real film has, and the composition may really crystallise or unmix.", "cell": "Number 4 of 6. One cell's values scatter about the glass's.", "atoms_in_the_cell": {"N": 36, "Si": 64}, "structure": {"method": "A learned potential's quench, last relaxed in r²SCAN+rVV10 by our DFT code.", "cubic_cell_side_angstrom": 11.74, "positions_angstrom": {"N": [[4.57, 3.2, 5.55], [2.69, 5.29, 9.17], [6.16, 5.52, 4.52], [3.18, 11.06, 2.4], [7.41, 5.12, 1.95], [0.37, 3.52, 8.88], [6.05, 3.16, 8.2], [5.68, 7.24, 2.01], [2.9, 7.28, 7.17], [9.12, 5.46, 4.15], [1.62, 4.82, 2.47], [4.71, 2.01, 10.44], [0.96, 4.8, 11.44], [2.76, 0.35, 8.85], [4.53, 7.35, 9.51], [10.38, 4.75, 1.51], [2.6, 9.4, 9.2], [2.96, 7.23, 2.48], [1.51, 4.75, 6.59], [4.96, 5.47, 7.15], [1.39, 9.19, 1.4], [3.87, 10.19, 6.97], [1.81, 2.16, 10.65], [6.99, 6.01, 8.98], [8.74, 7.38, 2.13], [1.79, 7.44, 10.82], [4.87, 0.78, 7.18], [3.18, 2.85, 8.07], [3.67, 5.87, 0.15], [2.37, 11.24, 11.46], [0.28, 6.99, 1.38], [3.37, 5.67, 4.78], [6.94, 7.0, 11.46], [3.87, 8.84, 0.21], [4.52, 4.83, 2.49], [7.78, 4.88, 6.61]], "Si": [[0.48, 7.33, 4.74], [7.18, 7.88, 1.26], [0.6, 9.24, 6.07], [3.07, 5.61, 3.07], [7.83, 0.17, 10.01], [2.17, 6.25, 5.91], [3.15, 1.89, 9.52], [11.36, 10.88, 9.31], [9.15, 8.8, 3.21], [4.77, 4.95, 5.46], [11.05, 9.01, 7.95], [6.3, 7.39, 9.86], [2.04, 0.81, 5.41], [4.11, 7.35, 1.18], [10.11, 1.21, 1.87], [4.72, 2.52, 7.18], [3.58, 2.28, 4.31], [8.73, 5.7, 9.33], [10.79, 2.77, 7.92], [2.7, 9.0, 7.44], [7.71, 5.87, 5.18], [8.03, 8.32, 5.33], [6.96, 9.79, 8.92], [6.67, 0.01, 3.28], [1.59, 3.29, 3.36], [9.78, 7.88, 9.47], [10.18, 0.55, 4.46], [6.83, 10.47, 5.26], [6.47, 4.85, 7.79], [8.84, 11.5, 6.37], [9.06, 11.2, 0.38], [10.57, 5.57, 5.17], [0.48, 3.31, 10.65], [8.74, 9.27, 7.36], [0.72, 1.42, 2.13], [6.85, 5.22, 0.26], [4.6, 4.5, 0.75], [10.07, 3.25, 0.5], [1.66, 11.39, 3.37], [3.84, 6.3, 8.27], [3.26, 8.31, 10.36], [11.35, 10.23, 4.08], [2.8, 10.1, 0.97], [5.52, 10.82, 7.12], [9.46, 4.81, 7.25], [1.96, 10.92, 9.77], [2.27, 5.78, 10.83], [1.35, 7.82, 2.5], [4.35, 2.1, 0.51], [1.91, 4.08, 8.14], [9.66, 0.71, 8.54], [4.5, 0.6, 2.61], [7.64, 10.14, 1.9], [5.98, 5.69, 2.82], [6.35, 2.29, 9.74], [10.49, 9.53, 11.04], [9.03, 5.65, 2.4], [3.26, 0.07, 7.22], [0.51, 3.92, 5.32], [8.21, 3.81, 10.77], [0.61, 8.19, 0.16], [0.34, 5.29, 1.29], [2.19, 1.19, 0.31], [11.67, 1.77, 5.92]]}}, "density": {"method": "It's an input.", "g_per_cm3": 2.36}, "pressure": {"method": "The static pressure at that density, in r²SCAN+rVV10 by our DFT code.", "known_error": "It was within 1.5 GPa of VASP's in 19 films. It depends on the quench, and isn't a prediction of a deposited film's stress.", "gpa": -6.9}, "thermal_conductivity": {"method": "Calculated by the harmonic theory of Allen and Feldman, in r²SCAN+rVV10 without spin, by our plane-wave PAW DFT code. That relaxed the cell's atoms again at its volume, to 0.003 eV/Å, and found its force constants by perturbation theory, at 500 eV and the k-point (¼, ¼, ¼). They were interpolated to 4×4×4 wavevectors. The long-ranged forces of the Born charges are left out in this cell, where the filled and empty levels at that k-point, which may be a defect's, lie within 0.5 eV, and the levels there are smeared by 0.05 eV. A mode's diffusivity sums its couplings to the others by the heat flux, and we gave that sum's delta function a Gaussian's standard deviation of 1.4 meV, which is four spacings of the lower half of the modes. The modes have Bose–Einstein statistics, and the structure is frozen at every temperature. Anharmonicity, the long free paths of sound waves, any electrons' heat and a film's interfaces are left out.", "known_error": "It failed its check, and can read far too low. For 17 films of silicon nitride, silicon and carbon at room temperature, it gave a median 0.7 of the measured value, and 0.4 to 1.0 for eight in ten. It told them apart no better than one constant does. Hydrogenated silicon came out at a third of the measured value, and a bulk diamond-like carbon at under a tenth. Three carbon films read 0.8 to 1.5 at room temperature, and 0.4 to 0.9 at 100 K.", "cautions": ["Some of these results are doubtful; see the notes after them."], "at_300_k_w_per_m_k": 0.839, "along_x_y_and_z_at_300_k_w_per_m_k": [0.729, 0.812, 0.976], "by_temperature_w_per_m_k": {"100 K": 0.414, "150 K": 0.595, "200 K": 0.712, "250 K": 0.788, "300 K": 0.839, "400 K": 0.901, "500 K": 0.934, "600 K": 0.954}, "notes_on_the_results": {"cautions": ["In this cell, halving or doubling the Gaussian changes the value at 100 K by 18%."]}}, "notes_on_the_results": {"remarks": ["The cells that count have small voids, as 2% of their volume lies over 2.5 Å from any atom."]}, "run_times": ["r²SCAN+rVV10 relaxation, perturbation theory and Allen–Feldman sums in our DFT code (100 atoms): 565 s on 16 vCPUs (AMD EPYC)."]}